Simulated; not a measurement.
{"formula": "Y(SH)2Cl", "space_group": "P2_1/m", "property": "band gap", "method": {"name": "HSE06, without phonons or spin–orbit coupling, but for the values that name the coupling", "program": "dft", "known_error": "In our tests on 150 semiconductors to which it gave 1 to 4 eV, HSE06 missed the measured gap by 0.3 eV on average, and was up to about 1 eV too narrow in ionic ones."}, "values": {"band_gap_eV": 3.26, "gap_type": "direct", "valence_top_at": "Γ", "conduction_bottom_at": "Γ", "least_direct_gap_eV": 3.26, "band_gap_with_spin_orbit_eV": 3.26}, "structure": {"cell": {"a": 7.347, "b": 3.87, "c": 7.928, "beta": 102.98}, "sites": [["Y", "2e", 0.1304, 0.25, 0.2734], ["H", "2e", 0.2758, 0.25, 0.8475], ["H", "2e", 0.6486, 0.25, 0.3737], ["S", "2e", 0.1151, 0.25, 0.902], ["S", "2e", 0.8294, 0.25, 0.4577], ["Cl", "2e", 0.6138, 0.25, 0.7694]], "relaxed_in": "r²SCAN+rVV10", "starting_structure": "a calculated one, made by putting other elements into a structure from the Materials Project or the Crystallography Open Database and relaxing it with the learned potential PET-OMat"}, "ground_state": {"method": "r²SCAN+rVV10", "program": "dft", "energy_above_hull_meV_per_atom": 10, "band_gap_eV": 2.58, "magnetic_order": "none"}, "notes_on_the_results": {"notes": ["Spin–orbit coupling doesn't change the gap in r²SCAN on this structure, and so is taken not to change HSE06's."]}, "run_times": {"this_property": ["HSE06 single point with band energies (12 atoms, 48 k-points, bands at 2 k-points): 10 s on 16 vCPUs (AMD EPYC).", "r²SCAN single point, 2 runs (12 atoms): 8 s (36 k-points) and 17 s (180 k-points) on 4 vCPUs (Intel Xeon).", "r²SCAN single point with band energies (12 atoms, 36 k-points, bands at 113 k-points): 7 s on 16 vCPUs (Intel Xeon).", "r²SCAN single point with band energies (12 atoms, 36 k-points, bands at 5 k-points): 9 s on 4 vCPUs (Intel Xeon).", "r²SCAN+SOC single point with band energies (12 atoms, 36 k-points, with a search for the band edges over many further k-points): 10 s on 16 vCPUs (Intel Xeon).", "Together these used 9.5 vCPU-minutes.", "Of these, the runs added for a study of the band edges with spin–orbit coupling (methods run: r²SCAN, r²SCAN+SOC) used 6.8 vCPU-minutes.", "A calculation may also rest on runs that weren't added for it."]}}